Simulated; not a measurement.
{"formula": "NaAl(CO3)(OH)2", "space_group": "Imma", "property": "band gap", "method": {"name": "HSE06, without phonons or spin–orbit coupling, but for the values that name the coupling", "program": "dft"}, "notes": ["HSE06's band edges were sought on its k-mesh, at points where the ground state's bands lie at or near their edges, and where its own levels pointed to a narrower gap. So a place that symmetry doesn't fix is usually taken from those bands, and is only rough.", "Coordinates of k are in the reciprocal axes of the conventional cell."], "structure": {"cell": {"a": 5.578, "b": 6.729, "c": 10.381}, "sites": [["Na", "4a", 0, 0, 0], ["Al", "4c", 0.25, 0.25, 0.25], ["H", "8h", 0, 0.0503, 0.72], ["C", "4e", 0, 0.25, 0.4982], ["O", "4e", 0, 0.25, 0.6192], ["O", "8h", 0, 0.0676, 0.2246], ["O", "8i", 0.2018, 0.25, 0.4351]], "relaxed_in": "r²SCAN", "starting_structure": "a measured one from the Crystallography Open Database"}, "values": {"band_gap_eV": 7.06, "gap_type": "indirect", "valence_top_at": "near k = (0, 0.01, 0.74)", "conduction_bottom_at": "Γ", "least_direct_gap_eV": 7.26, "least_direct_gap_at": "Γ", "band_gap_with_spin_orbit_eV": 7.06}, "ground_state": {"method": "r²SCAN", "program": "dft", "energy_above_hull_meV_per_atom": 0, "band_gap_eV": 5.81, "magnetic_order": "none"}, "notes_on_the_results": {"notes": ["Spin–orbit coupling doesn't change the gap in r²SCAN on this structure, and so is taken not to change HSE06's."], "on_the_method": {"known_error": "In our tests on 19 crystals other than halides to which it gave over 6 eV, HSE06 missed the measured gap, mostly an edge of absorption, by 0.65 eV on average, and was usually too narrow."}}, "run_times": {"this_property": ["HSE06 single point with band energies (20 atoms, 32 k-points, bands at 4 k-points): 15 s on 16 vCPUs (AMD EPYC).", "r²SCAN+SOC single point with band energies (20 atoms, 48 k-points, with a search for the band edges over many further k-points): 8 s on 16 vCPUs (AMD EPYC).", "Together these used 6.1 vCPU-minutes.", "Of these, the runs added for a study of the band edges with spin–orbit coupling (methods run: r²SCAN+SOC) used 2.1 vCPU-minutes.", "A calculation may also rest on runs that weren't added for it."]}}